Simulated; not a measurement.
{"formula": "CuSn4", "space_group": "I4/mmm", "property": "electric field gradients and quadrupole couplings", "method": {"name": "r²SCAN", "program": "dft", "known_error": "In our tests on 74 crystals, 83 quadrupole couplings of various elements lay typically 10% from the measured ones, and within 25% four times in five, though small ones can be far off."}, "notes": ["The gradients are for atoms at rest. Vzz is the tensor's principal value of largest size. A coupling is the size of eQVzz/h, for the isotope's tabulated quadrupole moment Q (Stone, IAEA, INDC(NDS)-0833, 2021).", "Spin–orbit coupling is left out, which can move the gradients at and beside Sn. In our tests it moved some heavy elements' by next to nothing, and Bi's in Bi₂Se₃ by over half.", "The remaining notes are on the crystal's structure and ground state.", "r²SCAN puts grey tin, the reference for Sn, about 0.1 eV per atom too far below white tin, the metal (against the real difference in Mehl et al., arXiv:2010.07168). So a metal's formation energy can be about 0.1 eV too high for each Sn atom, as our fit to measured intermetallics also finds, with a wide scatter. That changes its energy above the hull only where elemental Sn is a competing phase."], "caution": "Some of these results are doubtful; see the notes after them.", "structure": {"cell": {"a": 4.429, "c": 12.685}, "sites": [["Cu", "2a", 0, 0, 0], ["Sn", "8g", 0, 0.5, 0.1305]], "relaxed_in": "r²SCAN", "starting_structure": "a guess, made by putting other elements into another crystal's structure, and relaxing or resizing it with learned potentials"}, "values": {"sites": {"Cu": {"Vzz_1e21_V_per_m2": -0.23, "asymmetry": 0.0, "Vzz_axis": "along c", "isotope": "63Cu", "quadrupole_coupling_size_MHz": 1.23, "highest_NQR_line_MHz": 0.615}, "Sn": {"Vzz_1e21_V_per_m2": 2.82, "asymmetry": 0.82}}}, "ground_state": {"method": "r²SCAN", "program": "dft", "energy_above_hull_meV_per_atom": 128, "magnetic_order": "none"}, "notes_on_the_results": {"notes": ["By Löwdin's projections, Cu's d orbitals hold 9.72 electrons, and dxy + dx²−y² − (dxz + dyz)/2 − dz² is −0.01, with z along the axis of Vzz. These counts move charge from anions to cations, so they compare only between sites with like neighbours, and to about 0.03 electron. A positive imbalance makes Vzz more positive, but uneven p orbitals, which aren't counted, often outweigh it.", "At Sn, a coarser mesh of k-points may change the gradient by up to a quarter, or by 0.04 × 10²¹ V/m² where it is small.", "Where the asymmetry is near 1, Vzz's sign and axis say little."]}, "run_times": {"this_property": ["r²SCAN single point with electric field gradients, 2 runs (5 atoms): 16 s (1,600 k-points) and 27 s (3,200 k-points) on 4 vCPUs (AMD EPYC).", "r²SCAN single point (5 atoms, 800 k-points): 14 s on 4 vCPUs (AMD EPYC).", "Together these used 3.8 vCPU-minutes."]}}